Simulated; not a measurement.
{"formula": "PbPdNpSe3", "space_group": "P2_1/m", "property": "orbital make-up of the electronic states", "method": {"name": "r²SCAN+rVV10, with Löwdin's projections of the states", "program": "our DFT code", "known_error": "In our tests on 61 crystals, our DFT code and VASP agreed within 0.05 eV on a centre and 1 point on a share nine times in ten, but another choice of orbitals often changes a share by 10 to 60% of itself, and typically moves a centre by 0.1 eV, or by 0.3 for an early metal's d and 0.7 for a metal's p."}, "notes": ["Our DFT code projects the states on free atoms' orbitals, made orthogonal by Löwdin's method, and our own script averages over energy, so counts and shares are approximate.", "A shell's centre is the mean energy of the middle 80% of its filled states, over all its element's atoms, and its marks are the means around their 10% and 90% points. Its count includes its share of the bonds, so a formally empty shell has one too.", "Energies are from the Fermi level, and states are counted down to −12 eV, or −17 for Pb 6s, Pb 6p, Np 6d and Se 4p. A shell may have gaps between its marks, so its centre is a mean and needn't be a level. Weight in a distant band can pull a mark far out, and the centre too.", "In reality the 5f states of Np are much changed by spin–orbit coupling and by correlation, which are left out, so their figures are only a rough guide.", "Densities of states are of both spins, and are converged to about 5%, except beside narrow peaks and in dips. Those at the Fermi level are averaged over about 0.1 eV, so beside a steep edge they take in its tail.", "The rest of the states lies in shells that aren't named, such as most elements' outer s, or in no orbital, as between the atoms. Most metals' empty p shells aren't projected on, so their neighbours' counts and shares take in part of that weight.", "The d shell of Np is wide enough to take in part of the neighbours' states, so its weight in the filled states and at the Fermi level can be too high.", "These states are calculated without spin–orbit coupling, which would split Pb 6p and Se 4p.", "The remaining notes are on the crystal's structure and ground state.", "A partly filled 5f shell has several states in r²SCAN, and a calculation can end in one that is up to 0.1 eV per atom above the lowest, with another gap and another ranking of the magnetic orders. In our tests, r²SCAN's volumes for metals with moments on uranium, plutonium or americium ran from 6% too small to 15% too large.", "The ground state's moments on neptunium are the spins alone, without the orbital moments that spin–orbit coupling brings. The real moments on neptunium, and their order, may be quite different, and in many such metals they vanish.", "DFT can miss strong correlation in the 5f bands of neptunium, so the real states at the Fermi level may be quite different.", "r²SCAN+rVV10 can give a metal moments that are too large, or that the real one lacks, and can choose the wrong order."], "caution": "The crystal's structure or ground state is in some doubt; see the notes after the results.", "values": {"filled_shells": {"Pb 6s": {"electrons_per_atom": 1.9, "centre_eV": -7.79, "lower_mark_eV": -9.2, "upper_mark_eV": -2.2}, "Pb 6p": {"electrons_per_atom": 1.6, "centre_eV": null, "lower_mark_eV": null, "upper_mark_eV": -1.3}, "Pd 4d": {"electrons_per_atom": 9.2, "centre_eV": -2.48, "lower_mark_eV": -4.5, "upper_mark_eV": -0.9}, "Np 6d": {"electrons_per_atom": 2.2, "centre_eV": null, "lower_mark_eV": null, "upper_mark_eV": -1.3}, "Np 5f": {"electrons_per_atom": 4.1, "centre_eV": -0.83, "lower_mark_eV": -2.1, "upper_mark_eV": -0.3}, "Se 4p": {"electrons_per_atom": 4.4, "centre_eV": -2.92, "lower_mark_eV": -4.7, "upper_mark_eV": -1.0}}, "states_at_the_fermi_level_per_eV_per_atom": 0.095, "mean_states_per_eV_per_atom_in_ranges_from_the_fermi_level": {"−1.5 to 0 eV": 0.93, "−0.3 to 0 eV": 0.38, "0 to 0.3 eV": 0.17, "0 to 1.5 eV": 0.45}, "shares_at_the_fermi_level_percent": {"Np 5f": 53, "Se 4p": 20, "Pd 4d": 17, "Np 6d": 4, "Pb 6p": 2, "the rest": 3}, "states_at_the_fermi_level_per_eV_per_atom_of_its_element": {"Pb 6s": 0.002, "Pb 6p": 0.009, "Pd 4d": 0.1, "Np 6d": 0.024, "Np 5f": 0.3, "Se 4p": 0.038}}, "structure": {"cell": {"a": 8.427, "b": 4.148, "c": 9.102, "beta": 104.71}, "sites": [["Pb", "2e", 0.1742, 0.25, 0.2387], ["Pd", "2e", 0.1048, 0.25, 0.5394], ["Np", "2e", 0.6775, 0.25, 0.1747], ["Se", "2e", 0.097, 0.25, 0.8584], ["Se", "2e", 0.5666, 0.25, 0.8453], ["Se", "2e", 0.7379, 0.25, 0.4885]], "relaxed_in": "r²SCAN+rVV10", "starting_structure": "a calculated one from the Alexandria database"}, "ground_state": {"method": "r²SCAN+rVV10", "program": "our DFT code", "energy_above_hull_meV_per_atom": null, "magnetic_order": "antiferromagnetic"}, "notes_on_the_results": {"notes": ["Part of Pb 6p lies far down, among the s bands, which pull its lower mark down to −11.1 eV, and can pull its centre too, which comes out at −4.09 eV, so neither is given as a value.", "Part of Np 6d lies far down, among the s bands, which pull its lower mark down to −12.9 eV, and can pull its centre too, which comes out at −4.21 eV, so neither is given as a value.", "Within 1.5 eV of the Fermi level the density of states, per eV and atom and averaged over about 0.1 eV, is highest (1.73) at −0.65 eV. It stays above half of that from −1.08 to −0.43 eV. Within 1.5 eV of the Fermi level it is lowest (0.077) at +0.05 eV.", "The remaining notes are on the crystal's structure and ground state.", "The crystal's relaxation moved far from the starting structure.", "The crystal's strongest bonds, judged by their lengths, formed layers before its relaxation, and now form a three-dimensional network.", "In its magnetic order, a distortion strains the crystal by up to 0.2% and shifts atoms by up to 0.01 Å, which is averaged out in the structure that is given.", "The ground state's bands, in r²SCAN+rVV10, touch or overlap only slightly, and that functional can close a real gap."]}, "run_times": {"this_property": ["Our DFT code, r²SCAN+rVV10 single point with density of states, with its SCF unconverged (24 atoms, 100 k-points, 8×8×8 k-mesh for the density of states, spin-polarised): 10 min on 16 vCPUs (Intel Xeon).", "Our DFT code, r²SCAN+rVV10 single point with density of states (24 atoms, 100 k-points, 8×8×8 k-mesh for the density of states, spin-polarised): 38 min on 32 vCPUs (Intel Xeon).", "Together these used 23 vCPU-hours."]}}